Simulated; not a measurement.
{"formula": "CaAu8Ga4", "space_group": "I4/mmm", "property": "plasma frequency and Fermi velocity", "method": {"name": "r²SCAN", "program": "The DFT code and BoltzTraP2 26.3.1", "known_error": "In our tests on 28 metals, its plasma frequencies missed the measured ones by 13% in the median and were mostly too high, most of all in the magnets Fe and FeSn, at 1.7 and 2.6 times the measured."}, "notes": ["BoltzTraP2 interpolated the bands from 4284 irreducible k-points. The sums over the Fermi surface are at 300 K, without spin–orbit coupling. The plasma frequency is Drude's, unscreened. All electrons are taken to have one mean free path λ, which isn't calculated. Correlations that make electrons heavier are left out."], "values": {"plasma_frequency_eV": 6.02, "rms_fermi_velocity_1e5_m_per_s": 9.28, "resistivity_times_mean_free_path_1e-16_ohm_m2": 13.1, "lowest_plasma_frequency_eV": 5.66, "highest_plasma_frequency_eV": 6.69, "resistivity_times_mean_free_path_along_best_axis_1e-16_ohm_m2": 10.8, "resistivity_times_mean_free_path_along_worst_axis_1e-16_ohm_m2": 14.5}, "structure": {"cell": {"a": 9.143, "c": 5.597}, "sites": [["Ca", "2a", 0, 0, 0], ["Au", "8i", 0.3266, 0, 0], ["Au", "8j", 0.279, 0.5, 0], ["Ga", "8f", 0.25, 0.25, 0.25]], "relaxed_in": "r²SCAN", "starting_structure": "a calculated one from the Alexandria database"}, "ground_state": {"method": "r²SCAN", "program": "dft", "energy_above_hull_meV_per_atom": 63, "magnetic_order": "none"}, "notes_on_the_results": {"notes": ["The plasma frequency is 5.66 eV in the ab plane and 6.69 along c, with a root mean square of 6.02. On their own k-mesh, these sums have 0.29 states per eV and atom at the Fermi level.", "The resistivity times λ is 14.5 × 10⁻¹⁶ Ω m² in the ab plane and 10.8 along c, with a harmonic mean of 13.1."]}, "run_times": {"this_property": ["r²SCAN single point with band energies (13 atoms, 180 k-points, bands at 42 k-points): 52 s on 4 vCPUs (Intel Xeon).", "r²SCAN single point with band energies, 16 runs (13 atoms, 180 k-points): from 18 s to 90 s (both of those: bands at 320 k-points) on 16 vCPUs, summing to 13 min.", "BoltzTraP2, band interpolation and Boltzmann transport, 5 runs (13 atoms, 9 bands): from 17 s (574 irreducible k-points) to 38 s (1,503 irreducible k-points) on 4 vCPUs (AMD EPYC), summing to 1.9 min.", "BoltzTraP2, band interpolation and Boltzmann transport (13 atoms, 9 bands, 4,284 irreducible k-points): 85 s on 32 vCPUs (Intel Xeon).", "Together these used 4.5 vCPU-hours."]}}